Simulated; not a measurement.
{"formula": "Rb2HgPo", "space_group": "Fm-3m", "property": "refractive index and optical absorption", "method": {"name": "r²SCAN+rVV10 by independent particles, moved to HSE06's gap, without excitons, local fields, phonons or spin–orbit coupling", "program": "dft", "known_error": "In our tests on 54 crystals with direct gaps over 1.2 eV, it missed the refractive index measured below the gap by 3% on average, while Abbe numbers were about a quarter too high, and absorption near the edge was often only half the measured."}, "notes": ["If p, d or f levels of Hg and Po form a band edge, spin–orbit coupling mixes them, which can brighten a weak or forbidden transition, though not one that parity forbids.", "The onsets share the error of HSE06's gap. We have no test against measurement on compounds of Po or At, and in our tests on 56 of Tl, Pb or Bi, HSE06 without spin–orbit coupling missed the measured gap by 0.5 eV on average, and was usually too wide.", "The remaining notes are on the crystal's structure and ground state.", "Nearly all the compounds of Po from which the hull is built are copies of like elements' compounds, so a missing competing phase is likelier than usual.", "Without spin–orbit coupling, the gap in r²SCAN+rVV10 of a compound of Pb, Bi or Po can be far wider than the real one, as it is in PbTe and Bi₂Te₃.", "With spin–orbit coupling a gap in r²SCAN+rVV10 is usually too narrow, so it needn't be nearer the real one than the gap without."], "caution": "Some of these results are doubtful; see the notes after them.", "structure": {"cell": {"a": 8.633}, "sites": [["Rb", "8c", 0.25, 0.25, 0.25], ["Hg", "4a", 0, 0, 0], ["Po", "4b", 0.5, 0.5, 0.5]], "relaxed_in": "r²SCAN+rVV10", "starting_structure": "a guess, made by putting other elements into another crystal's structure, with its cell estimated from like compounds, by learned potentials and a fit to DFT's volumes"}, "values": {"refractive_index_at_long_wavelengths": 2.53, "electronic_permittivity": 6.42, "refractive_index_at_589_nm": 3.17, "abbe_number": null, "onset_of_direct_absorption_at_1_per_μm_eV": 2.4, "onset_above_band_gap_eV": 0.11, "onset_of_direct_absorption_at_10_per_μm_eV": 2.53, "direct_absorption_at_589_nm_per_μm": 0, "efficiency_of_an_ideal_solar_cell_0.5_μm_thick_by_direct_absorption_percent": 14.4}, "ground_state": {"method": "r²SCAN+rVV10", "program": "dft", "energy_above_hull_meV_per_atom": 0, "magnetic_order": "none"}, "notes_on_the_results": {"notes": ["Every transition is moved up by 0.23 eV, which makes the least direct gap 2.29 eV, as in HSE06. That is also its band gap.", "The transition across r²SCAN+rVV10's least direct gap, at L, is weak: its Kane energy 2|p|²/m is 0.15 eV, as a mean over polarisations. The first transition at that point whose mean Kane energy is 1 eV or more lies 0.32 eV higher.", "Up to 9 eV, the mean ε₂, smoothed by 0.1 eV, has peaks of 16 at 3.1 eV, 4.6 at 6.5 eV and 5.9 at 7.1 eV.", "The index rises by 2.0703 from 656 to 486 nm, for an Abbe number of 1.1, which doesn't count, since the crystal absorbs at or near those wavelengths.", "Sunlight (AM1.5G) offers 9.2 mA/cm² above the band gap of 2.29 eV, of which a film 500 nm thick on a mirror, with no reflection at its front, absorbs 7.9. With only the radiative loss of a perfect absorber with that gap, a film's efficiency would be 14.4%.", "Spin–orbit coupling, which is left out, narrows the least direct gap by 0.62 eV, and may move the onsets by as much. The absorption at 589 nm could then be much stronger. A solar cell's efficiency could be far from this one."]}, "run_times": {"this_property": ["HSE06 single point with band energies (4 atoms, 4×4×4 k-mesh, bands at 2 k-points): 10 s on 16 vCPUs (Intel Xeon).", "r²SCAN+rVV10 single point with independent-particle optics, 2 runs (4 atoms, 5×5×5 k-mesh): 24 s (1 k-point for the optics, 10 empty bands) and 75 s (28 empty bands, k·p interpolation between the k-points) on 4 vCPUs (Intel Xeon).", "Together these used 9.3 vCPU-minutes."]}}